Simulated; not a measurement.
{"formula": "Hg4TeSe2S", "space_group": "I-42m", "property": "surface energy and work function", "of": {"face": "(1 0 1)", "termination": "half a plane of Te, with Hg at 0.78 Å beneath it as cut"}, "method": {"name": "r²SCAN+rVV10 on a slab", "program": "dft", "known_error": "In our r²SCAN tests, work functions were 0.2 eV too low on average and up to 0.7 (37 faces of 16 crystals), and five elements' mean surface energies within 21% of measurement; compounds' are untested."}, "notes": ["The surface stress is rough: in our test on one face of a metal, it went from 0.8 to 1.9 N/m with the mesh and the thickness.", "The cut leaves half of one plane on each side, and a face that ends in a whole plane can have very different values.", "The cut breaks 4.7 Hg–Se (2.67 Å) and 4.7 Hg–Te (2.80 Å) bonds per nm², for the two new faces together.", "The slab is bare and stoichiometric. A learned potential (PET-OMat) chose its cut and starting positions, from which r²SCAN+rVV10 relaxed it, with its middle held. A reconstruction may have been missed, and no other thickness was tried.", "The values leave out spin–orbit coupling."], "caution": "Some of these results are doubtful; see the notes after them.", "values": {"surface_energy_J_per_m2": 0.37, "work_function_eV": null, "tensile_surface_stress_averaged_over_directions_N_per_m": 0.4, "outer_atoms_move_out_from_slab_middle_A": {"Te": 0.0}}, "structure": {"cell": {"a": 6.181, "c": 12.323}, "sites": [["Hg", "8i", 0.2331, 0.2331, 0.374], ["Te", "2a", 0, 0, 0], ["Se", "4d", 0, 0.5, 0.25], ["S", "2b", 0, 0, 0.5]], "relaxed_in": "r²SCAN+rVV10", "starting_structure": "a calculated one from the Alexandria database", "slab": {"atoms": 48, "thickness_A": 16.6, "surface_cell": {"a": 6.18, "b": 13.79, "gamma": 90.0}}}, "ground_state": {"method": "r²SCAN+rVV10", "program": "dft", "energy_above_hull_meV_per_atom": 30, "magnetic_order": "none"}, "notes_on_the_results": {"notes": ["The crystal has next to no gap, but the slab has one of 0.59 eV, and its Fermi level is taken at the middle of that. So its levels are unreliable, and aren't given as values.", "Relaxing moves Hg atoms by up to 1.3 Å, so the values are of a face that has rearranged, and may no longer end as it was cut.", "The atoms of so soft a crystal can stay where the learned potential left them, with forces under the limit, so the outer atoms' moves are unsure.", "Another cut of this face gives 0.36 J/m², as the mean of its two sides.", "Another cut of this face, which the learned potential puts about as low or lower, wasn't calculated to the end or failed a check.", "The remaining notes are on the crystal's structure and ground state.", "The ground state's bands, in r²SCAN+rVV10, touch or overlap only slightly, and that functional can close a real gap."]}, "run_times": {"this_property": ["The learned potential PET-OMat, first guess at the structure, which DFT may not use (8 atoms): 8 s on 4 vCPUs (AMD EPYC).", "The learned potential PET-OMat, screening and relaxations of candidate slabs, 3 runs (at most 112 atoms): from 73 s (1 face) to 6.0 min (13 faces) on 16 vCPUs, summing to 9.8 min.", "r²SCAN+rVV10 relaxation in a fixed cell, 6 runs (cell with vacuum): from 64 s (24 atoms, 25 k-points, 7 steps) to 5.9 min (48 atoms, 18 k-points, 9 steps) on 16 vCPUs (AMD EPYC), summing to 20 min.", "r²SCAN+rVV10 single point, 10 runs: from 33 s (8 atoms, 891 k-points) to 3.7 min (48 atoms, 40 k-points, cell with vacuum) on 16 vCPUs (AMD EPYC), summing to 18 min.", "r²SCAN+rVV10 single point with band energies, 5 runs (cell with vacuum): from 91 s (24 atoms, 64 k-points, bands at 13 k-points) to 4.7 min (48 atoms, 36 k-points, bands at 14 k-points) on 16 vCPUs (AMD EPYC), summing to 15 min.", "Together these used 17 vCPU-hours.", "These runs were for 6 cuts of its faces together."]}}